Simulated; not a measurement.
{"formula": "BaTiCuAs2", "space_group": "I-4m2", "property": "magnetic ground state among collinear orders", "method": {"name": "r²SCAN", "program": "dft", "known_error": "On metals with no moment on V to Ni or in an f shell in our tests, it told rightly whether a magnet has a net moment or is an antiferromagnet in 4 of 7, gave moments to 7 of 18 that have no magnetic order, and made weak magnets' moments several times too large. Its competing phases and elements may have used any of our builds. Put on one zero, their energies agreed within 0.13 meV per atom in nine of ten, but about one magnetic run in fifty ended in another state."}, "notes": ["The moments are spins alone, and a site's is that within a sphere whose radius is about 0.4 of its atom's shortest bond.", "The polarisation is averaged over about 0.1 eV.", "r²SCAN can give a metal moments that are too large, or that the real one lacks, and can choose the wrong order."], "caution": "Some of these results are doubtful; see the notes after them.", "structure": {"cell": {"a": 4.083, "c": 13.544}, "sites": [["Ba", "2a", 0, 0, 0], ["Ti", "2c", 0, 0.5, 0.25], ["Cu", "2d", 0, 0.5, 0.75], ["As", "4e", 0, 0, 0.3575]], "relaxed_in": "r²SCAN", "starting_structure": "a calculated one from the Alexandria database"}, "values": {"magnetic_order": "ferromagnetic", "kind_of_order_is_decided_in_this_method": false, "net_moment_μB_per_formula_unit": 0.82, "magnetisation_T": 0.085, "site_moments_μB": {"Ti": 0.61}, "spin_polarisation_at_fermi_level_percent": 64, "list_of_orders": [{"order": "spins opposed in none of the Ti–Ti pairs at 4.08 Å and all at 7.36 Å", "energy_meV_per_magnetic_atom": -0.8}, {"order": "spins opposed in none of the Ti–Ti pairs at 4.08 Å and half at 7.36 Å", "energy_meV_per_magnetic_atom": -0.7}, {"order": "parallel spins", "energy_meV_per_magnetic_atom": 0}, {"order": "spins opposed in 1/4 of the Ti–Ti pairs at 4.08 Å and 3/4 at 7.36 Å", "energy_meV_per_magnetic_atom": 7.3}]}, "ground_state": {"method": "r²SCAN", "program": "dft", "energy_above_hull_meV_per_atom": 0}, "notes_on_the_results": {"notes": ["By their coarse meshes of k-points, the list's energies can be several meV off.", "The magnetic order is undecided, since the lowest states are too close to rank with confidence. One of them has opposed spins and no net moment, and the values are for another.", "No state is clearly lower than this one, of those found from seven collinear starts. The list's distances and energies, per Ti, are from rougher runs with fewer k-points, on the structure relaxed from parallel spins. With the full k-points, and relaxed only where that promised a gain, the best other state lies 0.1 meV per Ti lower. That is so slight that parallel spins are shown by convention. The list leaves out further states, from +23 up."]}}